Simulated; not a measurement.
{"property": "core-level binding energies and their shifts (XPS)", "surface": "hydroxylated monoclinic HfO₂(-111), with 2.3 terminal OH and 2.3 bridging OH per nm²", "species": "What this step leaves on the surface.", "step": "Co-reactant's ligand exchange, on hydroxylated monoclinic HfO₂(-111), with 2.3 terminal OH and 2.3 bridging OH per nm²: first HfBr₄ binds at O–H and loses Br as HBr; and in this step H₂O replaces the grafted group's Br with OH, releasing HBr", "equation": "O–HfBr₃* + H₂O → O–HfBr₂(OH)* + HBr", "notation": "A star marks what is bound to the surface. The atoms before a grafted atom count the surface's hydrogens that its ligands have taken, and it may be bonded to more.", "molecules": ["HfBr₄, hafnium tetrabromide", "H₂O, water", "HBr, hydrogen bromide"], "structure_from": "r²SCAN+rVV10 in our DFT code relaxed it, after a search with a learned potential. Nothing here shows that the step occurs, and the product may have lower forms.", "series": ["Core levels after a step on several surfaces: first HfBr₄ binds at X–H and loses Br as HBr; and in this step H₂O replaces the grafted group's Br with OH, releasing HBr, changing the surface", "Core levels after a step on hydroxylated monoclinic HfO₂(-111), with 2.3 terminal OH and 2.3 bridging OH per nm²: first HfL₄ binds at O–H and loses L as HL; and in this step H₂O replaces the grafted group's L with OH, releasing HL, changing the ligand L"], "slab": "The slab was cut from the bulk crystal, with 3 trilayers, of which the lowest is held. Water was split on it, at places that were sought with the learned potential PET-MAD and ranked in r²SCAN+rVV10. Its back has the same ending, which is held too. Here its cell has 79 O, 37 Hf, 12 H and 2 Br in all, on 1.31 nm², which makes 0.76 of the added species per nm². A terminal OH can lean over to bridge two Hf at almost no change of energy, so an adsorbate can move it. On the like face of ZrO₂ every OH is bridging.", "definition": "A binding energy is the energy that takes one electron out of that atom's core shell, with the other electrons relaxed and the nuclei held, as in the main line of an X-ray photoelectron spectrum (XPS). It counts from the clean face's vacuum level, with the substrate's own lines held where they are on the clean face, as spectra are aligned in practice. A measured spectrum counts from the sample's Fermi level, and so lies several eV lower, so it's the distances between the lines here, the substrate's included, that compare with one. A shift is this line less the other, so that a positive one is a higher binding energy. Its initial-state part is the change in the depth of the shell's Kohn–Sham level without a hole, and its final-state part is the rest, which is negative where the hole is better screened. Satellites, multiplets and vibrations are left out.", "method": "Plane-wave PAW DFT in VASP 6.6.1, in r²SCAN, HSE06 and PBEsol, all on that one structure, with a cutoff of 450 eV, real-space projectors, Gaussian smearing of 0.05 eV, the Γ point, and the Coulomb kernel cut off across the vacuum. The PAW files are O, Hf_sv_GW, H and Br_GW. Each energy is the difference of two self-consistent total energies, with and without the hole (ΔSCF). The hole is spherical and has no spin, and the rest of the core is frozen. The runs have no spin. The electron leaves the slab. Our own classical correction turns the thin slab, with a hole in every cell, into a thick solid with one hole. It treats the hole as a charge in a layered dielectric (after Komsa and Pasquarello, Phys. Rev. Lett. 110, 095505, 2013), whose permittivity is the slab's own answer to a field in r²SCAN. With a hole the bands' fillings are held, with few or no empty bands, so VASP's warnings of too few bands and of their order are expected. The energy is minimised until a step gains under 3 meV, or for at most 16 steps (twice, if those still gain over 30), in PBEsol from the ground state's orbitals, and then in each other functional from the last one's. That aims at the state which grows out of the ground state, though where the hole pulls an empty level down, electrons can drift into it. Charges are Bader's, from critic2, and count the hole's own. They're only a rough guide to a shift, since a hole makes its atom's basin swell, and the border between two atoms of one element moves easily. So a species' gain of Bader electrons overstates what the hole draws from the slab, most of all where its atom is bonded to the surface. A bond here is a distance within about 0.4 Å of the sum of two covalent radii.", "scale": "The calculation gives only differences, so each functional is made to match one measured line of each element, which no shift depends on: Hf 4f7/2 at 14.2 eV from the Fermi level in hafnium (as given by the X-Ray Data Booklet), with HSE06 made to match r²SCAN on HfCl4 gas instead; Br 3d5/2 at 77.36 eV in HBr gas (as given by Beach, 1985); O 1s at 539.9 eV in H2O gas (as given by Ozaki et al., 2016). ", "known_errors": "Our lab check was on OH, water and small molecules on oxides, half of them on TiO₂. r²SCAN missed 14 measured shifts between two lines of one element in one sample by 0.30 eV on average, or 11% of their mean size (HSE06 by 0.31 eV and PBEsol by 0.29 eV), and by 1.1 at most, and had the right sign in 14 of the 14 of 0.2 eV or more. It missed 4 distances between lines of unlike elements by 0.34 eV on average, or 0.16% (HSE06 by 0.26 eV and PBEsol by 0.53 eV), and by 0.5 at most. That met our own marks. It had no case like this one, with such a species on this sort of substrate, so these values' errors may be larger. A transition metal's own line in a compound is less sure: r²SCAN missed 6 measured shifts of Ti, Cr, Fe and Co between gases by 0.45 eV on average, or 18% (HSE06 by 0.30 eV). The scale of Hf is set in a metallic crystal, and carries over to other materials less well. On such scales r²SCAN's binding energies of gases were off from measurements by -0.1 to +0.1 eV for Sn, -1.2 to -0.3 eV for Ti, -1.1 to -0.3 eV for Cr, +0.3 to +0.4 eV for Fe and +0.2 to +0.9 eV for Co (at most 0.3%), and no other element was tested. A distance between such a line and another element's has that error too, and shifts between like compounds should be surer. On the molecules by which we chose the PAW files, r²SCAN's shifts differed on average from those of all-electron PySCF, whose whole core relaxes, by 0.04 eV for Hf (2%; 3 molecules; 0.25 eV in the final-state part alone), 0.08 eV for Br (3%; 4 molecules; 0.01 eV in the final-state part alone) and 0.03 eV for O (2%; 8 molecules; 0.05 eV in the final-state part alone). In tests on a few insulators and semiconductors, a line moved by 0.03 eV on average and 0.16 at most with the holes twice as far apart, at the same coverage (21 holes, in PBEsol); by 0.03 eV on average and 0.10 at most with a thicker slab (9 holes, in PBEsol); by 0.01 eV on average and 0.08 at most with a finer k-mesh (15 holes, in PBEsol); by 0.03 eV on average and 0.13 at most with a cutoff of 600 eV and exact projectors (9 holes, in r²SCAN). Between our thin slabs of one compound, the distance of the substrate's own lines from each other varies by up to about 0.4 eV (0.7 in SrTiO₃). No shift of a surface species from a free molecule was checked against measurements, and such a one also has the error of the face's vacuum level. The lines are for this coverage, and include the field of the species in the other cells. In three PBEsol tests outside metals, a quarter of the coverage moved a line by 0.14 to 0.37 eV, or 14 to 27% of the species' change to the vacuum level. A line also depends on its structure: bonds 0.02 Å shorter moved one molecule's Hf 4f by 0.22 eV.", "doubts_on_the_structure": ["Each line's atom is described by its bonds in the structure that was used."], "not_calculated": "The lines of 1 further sort of atom in or beside the species.", "substrate": {"about": "Its own lines are of a hole on one atom near the clean slab's middle, which is only 5 Å under its outermost atoms, moved by their initial-state shifts to the mean of that element's atoms there.", "binding_energy_eV": {"Hf 4f7/2": {"r²SCAN": 21.33, "HSE06": 21.31, "PBEsol": 20.97}, "O 1s": {"r²SCAN": 535.2, "HSE06": 535.2, "PBEsol": 535.35}}, "standard_deviation_of_those_atoms'_levels_in_r²SCAN_eV": {"Hf": 0.05, "O": 0.21}, "electronic_permittivity_in_the_slab's_middle_in_r²SCAN": 4.5, "change_of_the_vacuum_level_from_the_clean_face's_in_r²SCAN_eV": 0.61}, "lines": [{"line": "Hf 4f7/2", "atom": "Hf1", "which_is": "Hf in Br2HHfO, bonded to O and 2 Br, and to 3 O of the surface", "atoms_like_it_with_itself": 1, "bond_lengths_ang": {"O": [2.03], "Br": [2.52, 2.81], "surface O": [1.98, 2.07, 2.22]}, "height_over_the_clean_face's_outermost_heavy_atom_ang": 0.6, "binding_energy_eV": {"r²SCAN": 21.72, "HSE06": 21.73, "PBEsol": 21.32}, "shifts": [{"from": "the substrate's own line", "eV": {"r²SCAN": 0.4, "HSE06": 0.42, "PBEsol": 0.35}, "initial-state_part_in_r²SCAN_eV": 0.28, "final-state_part_in_r²SCAN_eV": 0.12}, {"from": "free HfBr4's Hf bonded to 4 Br", "eV": {"r²SCAN": -2.16, "HSE06": -2.15, "PBEsol": -2.17}, "initial-state_part_in_r²SCAN_eV": -1.39, "final-state_part_in_r²SCAN_eV": -0.77}], "in_r²SCAN": {"bader_charge_without_and_with_the_hole_e": [2.51, 2.56], "species'_gain_of_bader_electrons_with_the_hole": 0.47, "correction_for_the_hole's_images_already_included_eV": 2.64}}, {"line": "Br 3d5/2", "atom": "Br2", "which_is": "Br in Br2HHfO, bonded to Hf, and to Hf of the surface", "atoms_like_it_with_itself": 1, "bond_lengths_ang": {"Hf": [2.81], "surface Hf": [2.92]}, "height_over_the_clean_face's_outermost_heavy_atom_ang": 1.1, "binding_energy_eV": {"r²SCAN": 73.9, "HSE06": 73.93, "PBEsol": 73.93}, "shifts": [{"from": "free HfBr4's Br bonded to Hf", "eV": {"r²SCAN": -2.28, "HSE06": -2.28, "PBEsol": -2.25}, "initial-state_part_in_r²SCAN_eV": -1.21, "final-state_part_in_r²SCAN_eV": -1.07}], "in_r²SCAN": {"bader_charge_without_and_with_the_hole_e": [-0.69, 0.05], "species'_gain_of_bader_electrons_with_the_hole": 0.22, "correction_for_the_hole's_images_already_included_eV": 2.66}}, {"line": "O 1s", "atom": "O3", "which_is": "O in Br2HHfO, bonded to H and Hf, and to Hf of the surface", "atoms_like_it_with_itself": 1, "bond_lengths_ang": {"H": [0.96], "Hf": [2.03], "surface Hf": [2.17]}, "height_over_the_clean_face's_outermost_heavy_atom_ang": 0.6, "binding_energy_eV": {"r²SCAN": 536.76, "HSE06": 536.76, "PBEsol": 536.77}, "shifts": [{"from": "the substrate's own line", "eV": {"r²SCAN": 1.55, "HSE06": 1.56, "PBEsol": 1.43}, "initial-state_part_in_r²SCAN_eV": 0.55, "final-state_part_in_r²SCAN_eV": 1.0}, {"from": "free H2O's O bonded to 2 H", "eV": {"r²SCAN": -3.14, "HSE06": -3.14, "PBEsol": -3.13}, "initial-state_part_in_r²SCAN_eV": 0.19, "final-state_part_in_r²SCAN_eV": -3.33}], "in_r²SCAN": {"bader_charge_without_and_with_the_hole_e": [-1.27, null], "species'_gain_of_bader_electrons_with_the_hole": 0.26, "correction_for_the_hole's_images_already_included_eV": 2.59}}, {"line": "Br 3d5/2", "atom": "Br4", "which_is": "Br in Br2HHfO, bonded to Hf", "atoms_like_it_with_itself": 1, "bond_lengths_ang": {"Hf": [2.52]}, "height_over_the_clean_face's_outermost_heavy_atom_ang": 2.7, "binding_energy_eV": {"r²SCAN": 74.06, "HSE06": 74.1, "PBEsol": 74.07}, "shifts": [{"from": "free HfBr4's Br bonded to Hf", "eV": {"r²SCAN": -2.12, "HSE06": -2.11, "PBEsol": -2.11}, "initial-state_part_in_r²SCAN_eV": -1.33, "final-state_part_in_r²SCAN_eV": -0.79}], "in_r²SCAN": {"bader_charge_without_and_with_the_hole_e": [-0.64, 0.12], "species'_gain_of_bader_electrons_with_the_hole": 0.22, "correction_for_the_hole's_images_already_included_eV": 2.9}}, {"line": "O 1s", "atom": "O5", "which_is": "surface O bonded to H and Hf, and to Hf of the species", "atoms_like_it_with_itself": 1, "bond_lengths_ang": {"H": [0.96], "Hf": [2.14], "species Hf": [2.07]}, "height_over_the_clean_face's_outermost_heavy_atom_ang": 0.1, "binding_energy_eV": {"r²SCAN": 537.12, "HSE06": 537.14, "PBEsol": 537.1}, "shifts": [{"from": "the substrate's own line", "eV": {"r²SCAN": 1.92, "HSE06": 1.94, "PBEsol": 1.75}, "initial-state_part_in_r²SCAN_eV": 0.92, "final-state_part_in_r²SCAN_eV": 1.0}], "in_r²SCAN": {"bader_charge_without_and_with_the_hole_e": [-1.34, -0.84], "correction_for_the_hole's_images_already_included_eV": 2.54}}, {"line": "Hf 4f7/2", "atom": "Hf6", "which_is": "surface Hf bonded to 6 O, and to Br of the species", "atoms_like_it_with_itself": 1, "bond_lengths_ang": {"O": [2.05, 2.08, 2.1, 2.13, 2.24, 2.27], "species Br": [2.92]}, "height_over_the_clean_face's_outermost_heavy_atom_ang": -1.8, "binding_energy_eV": {"r²SCAN": 21.45, "HSE06": 21.45, "PBEsol": 21.08}, "shifts": [{"from": "the substrate's own line", "eV": {"r²SCAN": 0.12, "HSE06": 0.14, "PBEsol": 0.1}, "initial-state_part_in_r²SCAN_eV": 0.13, "final-state_part_in_r²SCAN_eV": -0.01}], "in_r²SCAN": {"bader_charge_without_and_with_the_hole_e": [2.63, 2.75], "correction_for_the_hole's_images_already_included_eV": 2.37}}, {"line": "O 1s", "atom": "O7", "which_is": "surface O bonded to 3 Hf, and to Hf of the species", "atoms_like_it_with_itself": 1, "bond_lengths_ang": {"Hf": [2.12, 2.24, 2.3], "species Hf": [2.22]}, "height_over_the_clean_face's_outermost_heavy_atom_ang": -1.4, "binding_energy_eV": {"r²SCAN": 535.08, "HSE06": 535.1, "PBEsol": 535.23}, "shifts": [{"from": "the substrate's own line", "eV": {"r²SCAN": -0.12, "HSE06": -0.1, "PBEsol": -0.12}, "initial-state_part_in_r²SCAN_eV": -0.14, "final-state_part_in_r²SCAN_eV": 0.02}], "in_r²SCAN": {"bader_charge_without_and_with_the_hole_e": [-1.33, -0.82], "correction_for_the_hole's_images_already_included_eV": 2.43}}, {"line": "Hf 4f7/2", "atom": "Hf8", "which_is": "surface Hf bonded to 6 O, and to O of the species", "atoms_like_it_with_itself": 1, "bond_lengths_ang": {"O": [2.07, 2.07, 2.11, 2.18, 2.3, 2.32], "species O": [2.17]}, "height_over_the_clean_face's_outermost_heavy_atom_ang": -1.5, "binding_energy_eV": {"r²SCAN": 21.5, "HSE06": 21.49, "PBEsol": 21.12}, "shifts": [{"from": "the substrate's own line", "eV": {"r²SCAN": 0.17, "HSE06": 0.18, "PBEsol": 0.15}, "initial-state_part_in_r²SCAN_eV": 0.11, "final-state_part_in_r²SCAN_eV": 0.06}], "in_r²SCAN": {"bader_charge_without_and_with_the_hole_e": [2.66, 2.79], "correction_for_the_hole's_images_already_included_eV": 2.39}}], "agreement_of_the_functionals": {"shifts_whose_sign_they_agree_on": 9, "shifts_whose_sign_they_disagree_on": 0, "other_shifts_within_0.1_eV_of_zero_in_one_or_more": 1, "their_mean_span": "0.06 eV, or 4% of the shifts' mean size"}, "clean_face's_top_atoms'_binding_energies_in_r²SCAN_eV": ["O bonded to H and Hf, 0.0 Å deep: 535.96", "Hf bonded to 7 O, 1.9 Å deep: 21.28", "Hf bonded to 7 O, 2.2 Å deep: 21.59", "O bonded to H and 2 Hf, 0.6 Å deep: 536.22", "O bonded to 3 Hf, 1.3 Å deep: 534.75", "O bonded to 3 Hf, 1.2 Å deep: 535.15", "Hf bonded to 6 O, 1.9 Å deep: 21.52", "O bonded to 4 Hf, 2.8 Å deep: 535.51", "O bonded to 3 Hf, 2.0 Å deep: 534.75", "O bonded to 3 Hf, 1.7 Å deep: 535.11", "O bonded to 3 Hf, 3.2 Å deep: 535.19"], "structure": {"about": "In Å, with z along the outward normal. The atoms with lines are numbered, and the rest of the species and the slab's nearest atoms follow.", "cell_ang": [[11.87, 0.0, 0.0], [-4.945, 11.033, 0.0], [0.0, 0.0, 24.0]], "atoms": ["Hf1 0.00 0.00 0.00", "Br2 -1.20 2.49 0.50", "O3 -1.92 -0.64 0.03", "Br4 1.14 -0.73 2.12", "O5 1.59 1.23 -0.51", "Hf6 -1.63 2.60 -2.38", "O7 -0.41 0.76 -2.04", "Hf8 -1.95 -0.95 -2.13", "H -2.75 -0.23 0.31", "H 2.46 1.10 -0.12", "O 0.07 -1.58 -1.18", "O -1.58 2.24 -4.40", "O -0.80 -1.67 -3.68", "O -2.73 -2.86 -2.02", "O -2.88 1.01 -1.91", "O 0.39 3.14 -2.53", "O -3.56 -0.82 -3.48", "Hf 1.54 1.33 -2.64", "O -2.04 4.65 -1.95", "O -3.69 3.04 -3.24", "O -4.40 -1.41 -0.80", "H -5.06 -0.78 -0.49", "O 3.58 0.92 -2.01", "O 1.91 -0.63 -3.24", "H -3.59 4.21 -0.05", "H 0.26 4.90 -0.58", "O 1.09 1.30 -4.79", "Hf -4.79 -2.33 -2.58", "Hf 0.91 -2.60 -2.77", "Hf -4.65 1.05 -2.90", "Hf -3.36 3.14 -5.32", "Hf -4.12 4.97 -2.52", "O 2.73 2.91 -3.45"]}, "run_times": ["the ground state of a slab in VASP, in PBEsol and then r²SCAN and then HSE06, with its answer to a field (130 atoms): 3,332 s on 16 vCPUs (AMD EPYC).", "a core hole of a slab in VASP, in PBEsol and then r²SCAN and then HSE06, 8 runs (130 atoms): 1,894 to 2,592 s each on 16 vCPUs (AMD EPYC)."]}